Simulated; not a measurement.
{"formula": "C22H26F4I2N4O2", "space_group": "P-1", "property": "Bader charges", "method": {"name": "r²SCAN+rVV10, with Bader's analysis of the density", "program": "our DFT code", "known_error": "In our tests on over 100 crystals, our DFT code's and VASP's mean charges of an element differed by 0.01 e in the median, and by about 0.3 e at most, in perchlorates, where our DFT code's match a calculation with all the electrons."}, "notes": ["Sites are numbered by element in the order of the structure's list, and are given only where an element's atoms differ by 0.05 e or more.", "A Bader charge is not an oxidation state: in a salt it's usually smaller, and in an alloy it also counts how the atoms share the space.", "Our own script averages the atoms' charges, and gives any maximum of the density on a bond between two like atoms of a non-metal or metalloid to those atoms.", "The values leave out spin–orbit coupling.", "The remaining notes are on the crystal's structure and ground state.", "In a crystal of molecules, the gap in r²SCAN+rVV10 was typically 35 to 45% narrower than by G₀W₀ in our tests.", "With spin–orbit coupling a gap in r²SCAN+rVV10 is usually too narrow, so it needn't be nearer the real one than the gap without."], "values": {"mean_charges_e": {"C": 0.38, "H": 0.07, "O": -1.26, "N": -1.31, "I": 0.17, "F": -0.68}, "charges_of_unlike_sites_e": {"C1": 0.38, "C2": 1.16, "C3": 0.03, "C4": -0.01, "C5": 1.52, "C6": 0.03, "C7": 0.55, "C8": 0.57, "C9": -0.02, "C10": 0.03, "C11": -0.04, "H1": 0.02, "H2": 0.08, "H3": 0.01, "H4": 0.03, "H5": 0.5, "H6": -0.02, "H7": 0.06, "H8": 0.1, "H9": 0.02, "H10": -0.01, "H11": 0.08, "H12": -0.01, "H13": 0.0}, "mean_basin_volumes_Å3": {"C": 8.4, "H": 6.1, "O": 16.8, "N": 14.5, "I": 45.0, "F": 14.9}}, "structure": {"cell": {"a": 4.834, "b": 5.032, "c": 24.199, "alpha": 86.18, "beta": 83.94, "gamma": 88.53}, "sites": [["C", "2i", 0.0275, 0.5105, 0.3841], ["C", "2i", 0.0553, 0.0962, 0.9756], ["C", "2i", 0.1467, 0.2436, 0.4038], ["C", "2i", 0.2223, 0.7886, 0.2081], ["C", "2i", 0.2708, 0.3103, 0.6848], ["C", "2i", 0.3164, 0.2642, 0.4528], ["C", "2i", 0.3014, 0.5757, 0.1758], ["C", "2i", 0.3682, 0.5663, 0.7671], ["C", "2i", 0.3593, 0.8232, 0.2544], ["C", "2i", 0.4145, 0.9927, 0.4755], ["C", "2i", 0.4313, 0.3581, 0.7323], ["H", "2i", -0.0241, 0.1052, 0.4154], ["H", "2i", 0.0603, 0.9256, 0.1958], ["H", "2i", 0.0968, 0.3975, 0.5815], ["H", "2i", 0.1929, 0.651, 0.3694], ["H", "2i", 0.1871, 0.7096, 0.6698], ["H", "2i", 0.192, 0.3647, 0.4861], ["H", "2i", 0.2031, 0.7101, 0.7591], ["H", "2i", 0.2026, 0.5446, 0.1386], ["H", "2i", 0.2776, 0.1576, 0.3695], ["H", "2i", 0.2329, 0.8678, 0.4882], ["H", "2i", 0.308, 0.9886, 0.2803], ["H", "2i", 0.4964, 0.3906, 0.4401], ["H", "2i", 0.4636, 0.1069, 0.5583], ["O", "2i", 0.2524, 0.0822, 0.6691], ["N", "2i", 0.1449, 0.5212, 0.6607], ["N", "2i", 0.4978, 0.5987, 0.812], ["I", "2i", 0.2506, 0.8833, 0.9049], ["F", "2i", 0.1572, 0.7521, 0.0412], ["F", "2i", 0.2427, 0.2555, 0.9927]], "relaxed_in": "r²SCAN+rVV10", "starting_structure": "a measured one from the Crystallography Open Database"}, "ground_state": {"method": "r²SCAN+rVV10", "program": "our DFT code", "energy_above_hull_meV_per_atom": 264, "magnetic_order": "none"}, "notes_on_the_results": {"notes": ["The remaining notes are on the crystal's structure and ground state.", "Its volume ends 5% smaller than in the measured structure from which it began. The calculation leaves out thermal and zero-point expansion."]}, "run_times": {"this_property": ["Our DFT code, r²SCAN+rVV10 single point with Bader charges (60 atoms, 80 k-points): 60 s on 16 vCPUs (Intel Xeon)."]}}